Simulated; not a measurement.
{"formula": "Tl3Tm2ScS6", "space_group": "C2/m", "property": "orbital make-up of the electronic states", "method": {"name": "r²SCAN, with Löwdin's projections of the states", "program": "our DFT code", "known_error": "In our tests on 61 crystals, our DFT code and VASP agreed within 0.05 eV on a centre and 1 point on a share nine times in ten, but another choice of orbitals often changes a share by 10 to 60% of itself, and typically moves a centre by 0.1 eV, or by 0.3 for an early metal's d and 0.7 for a metal's p."}, "notes": ["Our DFT code projects the states on free atoms' orbitals, made orthogonal by Löwdin's method, and our own script averages over energy, so counts and shares are approximate.", "A shell's centre is the mean energy of the middle 80% of its filled states, over all its element's atoms, and its marks are the means around their 10% and 90% points. Its count includes its share of the bonds, so a formally empty shell has one too.", "Energies are from the valence-band top, and states are counted down to −17 eV. A shell may have gaps between its marks, so its centre is a mean and needn't be a level. Weight in a distant band can pull a mark far out, and the centre too.", "The shares of the highest filled and the lowest empty state are means over any states that are degenerate with them. Those within 0.3 eV can differ, since a flatter band nearby can outweigh that state.", "The rest of the states lies in shells that aren't named, such as most elements' outer s, or in no orbital, as between the atoms. Most metals' empty p shells aren't projected on, so their neighbours' counts and shares take in part of that weight.", "The d shells of Tm and Sc are wide enough to take in part of the neighbours' states, so their weight in the filled states can be too high.", "These states are calculated without spin–orbit coupling, which would split Tl 6p.", "The remaining notes are on the crystal's structure and ground state.", "Tm is calculated as trivalent, with its 4f electrons held in the core, so their moment and levels are left out. Its PAW file is pslibrary's, regenerated with an added f projector that was set by agreement with VASP.", "Tm's empty 4f level may really lie below the conduction band, and narrow the gap.", "The gap in r²SCAN is typically 20 to 30% too narrow, by our tests.", "With spin–orbit coupling a gap in r²SCAN is usually too narrow, so it needn't be nearer the real one than the gap without.", "The ground state's values with spin–orbit coupling are our DFT code's without it, plus the changes that VASP finds in r²SCAN, since our DFT code can't add it with our PAW files that hold 4f electrons in the core."], "caution": "The crystal's structure or ground state is in some doubt; see the notes after the results.", "values": {"filled_shells": {"Tl 6s": {"electrons_per_atom": 1.9, "centre_eV": -4.78, "lower_mark_eV": -6.5, "upper_mark_eV": -1.5}, "Tl 6p": {"electrons_per_atom": 0.9, "centre_eV": null, "lower_mark_eV": null, "upper_mark_eV": -2.2}, "Tm 5d": {"electrons_per_atom": 1.8, "centre_eV": null, "lower_mark_eV": null, "upper_mark_eV": -1.8}, "Sc 3d": {"electrons_per_atom": 1.6, "centre_eV": null, "lower_mark_eV": null, "upper_mark_eV": -1.7}, "S 3p": {"electrons_per_atom": 4.7, "centre_eV": -2.67, "lower_mark_eV": -4.4, "upper_mark_eV": -1.4}}, "shares_within_0.3_eV_of_the_valence_band_top_percent": {"S 3p": 79, "Tl 6s": 18, "Tl 6p": 1, "Tm 5d": 1, "Sc 3d": 1, "the rest": 2}, "shares_within_0.3_eV_of_the_conduction_band_bottom_percent": {"Tl 6p": 64, "S 3p": 13, "Sc 3d": 6, "Tm 5d": 3, "Tl 6s": 1, "the rest": 13}, "shares_of_the_highest_filled_state_percent": {"S 3p": 80, "Tl 6s": 18, "the rest": 1}, "shares_of_the_lowest_empty_state_percent": {"Tl 6p": 69, "S 3p": 18, "the rest": 12}}, "structure": {"cell": {"a": 6.756, "b": 11.699, "c": 7.828, "beta": 106.75}, "sites": [["Tl", "2a", 0, 0, 0], ["Tl", "4g", 0, 0.3317, 0], ["Tm", "4h", 0, 0.1666, 0.5], ["Sc", "2d", 0, 0.5, 0.5], ["S", "4i", 0.2405, 0, 0.6945], ["S", "8j", 0.2262, 0.338, 0.6922]], "relaxed_in": "r²SCAN", "starting_structure": "a calculated one from the Alexandria database"}, "ground_state": {"method": "r²SCAN", "program": "our DFT code", "energy_above_hull_meV_per_atom": 4, "magnetic_order_without_4f_moments": "none"}, "notes_on_the_results": {"notes": ["Part of Tl 6p lies far down, among the s bands, which pull its lower mark down to −12.6 eV, and can pull its centre too, which comes out at −5.29 eV, so neither is given as a value.", "Part of Tm 5d lies far down, among the s bands, which pull its lower mark down to −12.5 eV, and can pull its centre too, which comes out at −4.28 eV, so neither is given as a value.", "Part of Sc 3d lies far down, among the s bands, which pull its lower mark down to −9.4 eV, and can pull its centre too, which comes out at −3.08 eV, so neither is given as a value.", "The remaining notes are on the crystal's structure and ground state.", "The ground state's band edges weren't searched for again with spin–orbit coupling, so its gap with that may be too wide."]}, "run_times": {"this_property": ["Our DFT code, r²SCAN single point with density of states (12 atoms, 100 k-points, 800-point k-mesh for the density of states): 37 s on 16 vCPUs (Intel Xeon)."]}}